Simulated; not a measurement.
{"formula": "Tl3Ho3PaS8", "space_group": "R-3m", "property": "band gap", "method": {"name": "HSE06, without phonons or spin–orbit coupling", "program": "our DFT code", "known_error": "We have no test on such magnets, and in our tests on four magnetic dioxides of actinides HSE06 missed the measured gap by 0.3 eV on average."}, "notes": ["Whether the gap is direct is judged in the zone of the magnetic cell, which is twice as large as the crystal's primitive cell and folds its bands.", "Real 4f levels can lie within the gap, and absorb light below it.", "Spin–orbit coupling, which is left out, splits a partly filled f shell, and may change this gap markedly.", "The remaining notes are on the crystal's structure and ground state.", "Few compounds of Pa have been made, so a missing competing phase is likelier than usual.", "Ho is calculated as trivalent, with its 4f electrons held in the core, so their moment and levels are left out. Its PAW file is pslibrary's, regenerated with an added f projector that was set by agreement with VASP.", "A partly filled 5f shell has several states in r²SCAN, and a calculation can end in one that is up to 0.1 eV per atom above the lowest, with another gap and another ranking of the magnetic orders.", "r²SCAN puts the filled 5f levels of protactinium too high and the empty ones too low, so the real gap may be much wider than r²SCAN's.", "The ground state's values with spin–orbit coupling are our DFT code's without it, plus the changes that VASP finds in r²SCAN, since our DFT code can't add it with our PAW files that hold 4f electrons in the core.", "r²SCAN+rVV10 can choose the wrong magnetic order, or give one to a crystal that really has none."], "caution": "The crystal's structure or ground state is in some doubt; see the notes after the results.", "structure": {"cell": {"a": 7.957, "c": 22.41}, "sites": [["Tl", "9d", 0.5, 0, 0.5], ["Ho", "9e", 0.5, 0, 0], ["Pa", "3a", 0, 0, 0], ["S", "6c", 0, 0, 0.2678], ["S", "18h", 0.167, 0.833, 0.0659]], "relaxed_in": "r²SCAN+rVV10", "starting_structure": "a calculated one from the Alexandria database"}, "values": {"band_gap_eV": 1.88, "gap_type": "indirect", "least_direct_gap_eV": 1.91, "band_gap_with_spin_orbit_eV": null}, "ground_state": {"method": "r²SCAN+rVV10", "program": "our DFT code", "energy_above_hull_meV_per_atom": 32, "band_gap_eV": 0.63, "band_gap_with_spin_orbit_eV": 0.43, "magnetic_order_without_4f_moments": "antiferromagnetic", "kind_of_order_is_decided_in_this_method": false}, "notes_on_the_results": {"notes": ["HSE06 with spin–orbit coupling isn't set up here for magnets. The change that the coupling makes in VASP's r²SCAN would leave a gap of 1.68 eV, but what it does to this partly filled shell there needn't hold in HSE06.", "The remaining notes are on the crystal's structure and ground state.", "The ground state's moments on protactinium are the spins alone, without the orbital moments that spin–orbit coupling brings. The real moments on protactinium, and their order, may be quite different, or they may vanish.", "The magnetic order is undecided, since the lowest states are too close to rank with confidence.", "The magnetic order is in doubt, since the runs that ranked the orders may have filled the orbitals differently.", "The ground state's band edges weren't searched for again with spin–orbit coupling, so its gap with that may be too wide."]}, "run_times": {"this_property": ["Our DFT code, HSE06 single point with band energies, 2 runs (30 atoms, 15 k-points, bands at 5 k-points, spin-polarised): 12 to 14 min each on 32 vCPUs (Intel Xeon).", "Our DFT code, PBEsol+U single point, 2 runs (30 atoms, 4 k-points, spin-polarised): 25 to 72 s each on 4 vCPUs (Intel Xeon).", "Our DFT code, PBEsol+U search for the lowest filling of the orbitals (30 atoms, 4 k-points, spin-polarised, light settings): 65 s on 4 vCPUs (Intel Xeon).", "Together these used 14 vCPU-hours."]}}